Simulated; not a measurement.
{"material": "amorphous Ga₀.₉In₀.₁O₁.₅ on 4H-SiC", "family": "amorphous insulators on GaN and silicon carbide", "design": {"channel": "4H-SiC", "host": "Ga", "guest": "In", "share": 0.1, "nitrogen": 0}, "what": "one cell of amorphous Ga₀.₉In₀.₁O₁.₅", "formula": "Ga45In5O75", "method": "Quenched from the melt with the learned potential PET-MAD, which also gave the vibrations, and relaxed with its cell in r²SCAN (our DFT code). The gap with vibrations is from one snapshot, so its difference from the gap at rest is noisy. A gap is at Γ. It passes over one filled level for every 20 anions, and up to as many empty ones that are spread over fewer than ten atoms. The optical permittivity is from r²SCAN in VASP.", "check_against_measurements": {"summary": "Barriers for holes were compared with 18 photoemission values from three groups, mostly of simple oxides on GaN. A change of insulator within one group's values was 0.63 eV off, against 1.03 eV for predicting no change, but among the metal oxides alone it was hardly better than predicting no change. Barriers for electrons failed the same check (1.6 eV off, no better than no change), and oxynitrides, the interface's own dipole and the other properties are unchecked.", "properties": {"barrier for holes": {"bar": "missed, with an error in a change of 0.63 eV, where 0.5 was allowed and predicting no change gives 1.03", "least_change_taken_as_resolved": "0.65 eV"}}, "failed": {"barrier for electrons": "an error in a change of 1.63 eV, against a bar of 0.50 and 1.60 for predicting no change"}}, "known_limit": "Against 12 measured cases on GaN and SiC, ten of this method's conduction edges were within about 0.8 eV, as often high as low. MgO's was about 3 eV too low, and that of an oxide of Al and Ti 1.5 eV too high. So a change in the barrier for electrons between insulators was no better than predicting none.", "caveats": ["By our own rule, a cell is partly crystallised if its cations' strongest Bragg peak is over half a perfect crystal's. Glassy ones have 0.15 to 0.4 of it, and some lie between.", "The hybrid's gaps of these glasses can miss those of real films by about 2 eV either way. Silica's is 9.9 eV against a measured 8.9 (Afanas'ev and Stesmans, 2000), and MgO's barriers on GaN are 2.3 eV for holes and 0.1 for electrons, against a measured 1.2 and 2.8 (Supardan and colleagues, 2019)."], "quench_ps": 14.4, "partly_crystallised": false, "density_g_cm3": 5.188, "optical_permittivity_zz": 3.512, "gap_ev": {"r2scan": 2.387, "hse06": 3.522, "dielectric_dependent_pbe0": 4.603, "dielectric_dependent_pbe0_with_vibrations": 4.43}, "cations": {"Ga": {"anions_around": 4.511, "median_bond_angstrom": 1.882}, "In": {"anions_around": 5.4, "median_bond_angstrom": 2.152}}, "largest_force_left_ev_angstrom": 0.059, "structure_from_learned_potential": {"lattice_angstrom": [[11.638, 0.0, 0.0], [0.0, 11.638, 0.0], [0.0, 0.0, 11.638]], "sites_fractional": [["Ga", 0.668, 0.9226, 0.2973], ["O", 0.7757, 0.9219, 0.9492], ["O", 0.2742, 0.7264, 0.6659], ["O", 0.4132, 0.2765, 0.7871], ["Ga", 0.4678, 0.6823, 0.8758], ["O", 0.6517, 0.3619, 0.8527], ["O", 0.5346, 0.2236, 0.014], ["Ga", 0.1713, 0.4256, 0.1623], ["O", 0.6543, 0.2339, 0.4209], ["In", 0.8917, 0.0602, 0.4843], ["Ga", 0.0721, 0.0238, 0.829], ["O", 0.0786, 0.0897, 0.9733], ["O", 0.4371, 0.9061, 0.6021], ["Ga", 0.8577, 0.6164, 0.7628], ["O", 0.2267, 0.4632, 0.7729], ["Ga", 0.6762, 0.2814, 0.0667], ["O", 0.2889, 0.8769, 0.3564], ["O", 0.0322, 0.9819, 0.3942], ["O", 0.6149, 0.1482, 0.7432], ["O", 0.0786, 0.7813, 0.5084], ["O", 0.5501, 0.9901, 0.3847], ["Ga", 0.3726, 0.9391, 0.9745], ["O", 0.1973, 0.2783, 0.9231], ["In", 0.7905, 0.1103, 0.7983], ["O", 0.2737, 0.3047, 0.1451], ["Ga", 0.5499, 0.2414, 0.8584], ["O", 0.8074, 0.3754, 0.041], ["O", 0.5234, 0.9882, 0.9452], ["Ga", 0.2053, 0.1711, 0.0547], ["O", 0.4182, 0.6597, 0.4729], ["Ga", 0.3879, 0.6162, 0.6252], ["Ga", 0.8913, 0.8507, 0.8674], ["O", 0.8127, 0.7695, 0.7493], ["Ga", 0.9199, 0.7797, 0.4694], ["Ga", 0.4297, 0.3085, 0.6291], ["O", 0.9061, 0.7834, 0.3107], ["Ga", 0.3007, 0.9076, 0.6874], ["Ga", 0.1482, 0.5133, 0.3984], ["O", 0.6579, 0.9625, 0.1451], ["O", 0.0295, 0.3648, 0.2241], ["Ga", 0.6362, 0.4822, 0.7347], ["Ga", 0.7224, 0.8355, 0.6371], ["Ga", 0.6557, 0.4978, 0.2281], ["O", 0.3714, 0.0426, 0.7574], ["O", 0.0991, 0.8471, 0.2026], ["Ga", 0.7655, 0.2511, 0.3102], ["O", 0.606, 0.5394, 0.3763], ["Ga", 0.1719, 0.1408, 0.5994], ["O", 0.7814, 0.5144, 0.6594], ["Ga", 0.2584, 0.9236, 0.2029], ["O", 0.3799, 0.4247, 0.3209], ["O", 0.7997, 0.1642, 0.6056], ["O", 0.1566, 0.1361, 0.7553], ["O", 0.6137, 0.7584, 0.558], ["In", 0.4598, 0.837, 0.4384], ["O", 0.716, 0.1783, 0.1814], ["Ga", 0.6316, 0.891, 0.896], ["O", 0.9843, 0.6148, 0.6557], ["Ga", 0.9325, 0.2804, 0.6344], ["O", 0.814, 0.6603, 0.4831], ["O", 0.0241, 0.1708, 0.5513], ["O", 0.7133, 0.6061, 0.1344], ["Ga", 0.8984, 0.4337, 0.1611], ["O", 0.6111, 0.7361, 0.928], ["Ga", 0.7336, 0.644, 0.9879], ["O", 0.0293, 0.8657, 0.9419], ["Ga", 0.0726, 0.9618, 0.0705], ["Ga", 0.6562, 0.2303, 0.5861], ["O", 0.1503, 0.4852, 0.0172], ["O", 0.8886, 0.6845, 0.9291], ["O", 0.3697, 0.8118, 0.864], ["O", 0.2198, 0.9945, 0.5629], ["O", 0.3281, 0.1013, 0.9761], ["O", 0.4047, 0.9348, 0.1405], ["O", 0.641, 0.9328, 0.7362], ["O", 0.8727, 0.2741, 0.7849], ["O", 0.9241, 0.994, 0.7776], ["O", 0.7517, 0.1532, 0.9674], ["O", 0.1651, 0.8993, 0.7728], ["O", 0.5707, 0.3836, 0.1608], ["O", 0.3942, 0.5784, 0.9628], ["In", 0.5163, 0.0727, 0.1161], ["Ga", 0.1974, 0.4031, 0.609], ["O", 0.9227, 0.9931, 0.13], ["Ga", 0.2958, 0.1722, 0.8333], ["Ga", 0.0051, 0.3107, 0.3866], ["Ga", 0.1022, 0.3712, 0.8381], ["O", 0.0643, 0.3556, 0.6837], ["O", 0.6063, 0.7801, 0.3273], ["O", 0.1843, 0.5607, 0.2527], ["Ga", 0.8172, 0.3899, 0.8812], ["Ga", 0.7812, 0.0404, 0.0766], ["O", 0.3943, 0.4584, 0.569], ["O", 0.228, 0.8827, 0.0263], ["O", 0.1407, 0.6551, 0.8876], ["O", 0.9055, 0.1965, 0.3527], ["O", 0.4979, 0.1636, 0.5578], ["O", 0.1739, 0.0591, 0.1718], ["O", 0.5874, 0.3661, 0.6285], ["O", 0.9042, 0.3763, 0.5051], ["O", 0.9695, 0.4624, 0.8779], ["Ga", 0.4236, 0.3277, 0.2076], ["Ga", 0.8974, 0.5325, 0.5317], ["O", 0.4575, 0.1789, 0.2582], ["O", 0.197, 0.5517, 0.5449], ["Ga", 0.2585, 0.5379, 0.9087], ["O", 0.2765, 0.2633, 0.5963], ["Ga", 0.5111, 0.028, 0.6832], ["O", 0.8432, 0.8943, 0.5493], ["Ga", 0.1609, 0.9083, 0.4455], ["Ga", 0.9423, 0.9339, 0.2725], ["Ga", 0.1285, 0.6758, 0.6201], ["Ga", 0.6652, 0.6782, 0.4332], ["O", 0.9601, 0.5746, 0.1212], ["O", 0.8021, 0.9907, 0.339], ["O", 0.1437, 0.3608, 0.4374], ["O", 0.0013, 0.5728, 0.4005], ["O", 0.5064, 0.5965, 0.7381], ["Ga", 0.5234, 0.1425, 0.3965], ["O", 0.7877, 0.409, 0.2727], ["Ga", 0.452, 0.512, 0.4212], ["O", 0.7422, 0.5443, 0.8621], ["Ga", 0.182, 0.804, 0.8982], ["Ga", 0.018, 0.586, 0.9715], ["In", 0.0371, 0.6791, 0.2453]]}, "structure_after_r2scan": {"lattice_angstrom": [[11.503, 0.073, 0.092], [0.073, 11.627, 0.068], [0.092, 0.068, 11.756]], "sites_fractional": [["Ga", 0.6708, 0.9248, 0.2988], ["O", 0.7741, 0.9221, 0.9481], ["O", 0.2758, 0.7249, 0.6659], ["O", 0.4126, 0.2756, 0.7892], ["Ga", 0.4687, 0.6793, 0.8759], ["O", 0.6516, 0.3595, 0.8532], ["O", 0.5328, 0.2247, 0.0175], ["Ga", 0.1701, 0.4265, 0.1597], ["O", 0.6543, 0.2347, 0.4196], ["In", 0.8919, 0.062, 0.4841], ["Ga", 0.0715, 0.0237, 0.8279], ["O", 0.0766, 0.0884, 0.9704], ["O", 0.4387, 0.9086, 0.6007], ["Ga", 0.86, 0.6135, 0.7641], ["O", 0.227, 0.4617, 0.7701], ["Ga", 0.6748, 0.2826, 0.0681], ["O", 0.2885, 0.8783, 0.3573], ["O", 0.0327, 0.9829, 0.393], ["O", 0.6147, 0.146, 0.7476], ["O", 0.0786, 0.7823, 0.5097], ["O", 0.5486, 0.9918, 0.3841], ["Ga", 0.3719, 0.9382, 0.977], ["O", 0.1928, 0.2784, 0.9226], ["In", 0.7912, 0.1127, 0.7989], ["O", 0.2742, 0.3052, 0.1437], ["Ga", 0.5491, 0.2392, 0.8626], ["O", 0.8083, 0.375, 0.0404], ["O", 0.523, 0.9886, 0.9485], ["Ga", 0.2012, 0.1713, 0.053], ["O", 0.4186, 0.6615, 0.4733], ["Ga", 0.3943, 0.6182, 0.6261], ["Ga", 0.891, 0.8492, 0.866], ["O", 0.8153, 0.7678, 0.7486], ["Ga", 0.9191, 0.7817, 0.4704], ["Ga", 0.4315, 0.3097, 0.6333], ["O", 0.9054, 0.7851, 0.3135], ["Ga", 0.3004, 0.9114, 0.6842], ["Ga", 0.154, 0.5111, 0.3944], ["O", 0.6573, 0.9646, 0.148], ["O", 0.0284, 0.366, 0.2222], ["Ga", 0.6381, 0.4802, 0.7364], ["Ga", 0.7206, 0.8309, 0.6384], ["Ga", 0.653, 0.4982, 0.2292], ["O", 0.3702, 0.0418, 0.7575], ["O", 0.0983, 0.8461, 0.2035], ["Ga", 0.7667, 0.2499, 0.3077], ["O", 0.6055, 0.5404, 0.3765], ["Ga", 0.1735, 0.1437, 0.5998], ["O", 0.784, 0.513, 0.6622], ["Ga", 0.2538, 0.9233, 0.2055], ["O", 0.3769, 0.4268, 0.3249], ["O", 0.8002, 0.1658, 0.6064], ["O", 0.1555, 0.1383, 0.7544], ["O", 0.6125, 0.7534, 0.5609], ["In", 0.4596, 0.8388, 0.4392], ["O", 0.7191, 0.1794, 0.1805], ["Ga", 0.6301, 0.89, 0.8955], ["O", 0.9871, 0.6127, 0.6554], ["Ga", 0.9329, 0.2808, 0.633], ["O", 0.8154, 0.6606, 0.4858], ["O", 0.0243, 0.1688, 0.5536], ["O", 0.7108, 0.6043, 0.1326], ["Ga", 0.8966, 0.4352, 0.1582], ["O", 0.6098, 0.7349, 0.9287], ["Ga", 0.733, 0.6422, 0.9874], ["O", 0.0289, 0.864, 0.9397], ["Ga", 0.0718, 0.9593, 0.0662], ["Ga", 0.6571, 0.2314, 0.5833], ["O", 0.15, 0.4858, 0.0163], ["O", 0.8876, 0.6838, 0.9287], ["O", 0.3701, 0.8096, 0.868], ["O", 0.2195, 0.9966, 0.5621], ["O", 0.3264, 0.1012, 0.9753], ["O", 0.4007, 0.9351, 0.1414], ["O", 0.6365, 0.927, 0.7367], ["O", 0.8758, 0.2746, 0.7847], ["O", 0.9239, 0.9933, 0.7764], ["O", 0.7529, 0.1549, 0.9674], ["O", 0.1662, 0.8995, 0.7721], ["O", 0.5683, 0.3853, 0.1629], ["O", 0.3957, 0.571, 0.9587], ["In", 0.5121, 0.0729, 0.1185], ["Ga", 0.1997, 0.4053, 0.6067], ["O", 0.9214, 0.9899, 0.1291], ["Ga", 0.294, 0.1717, 0.8335], ["Ga", 0.0043, 0.316, 0.3846], ["Ga", 0.1002, 0.3705, 0.8325], ["O", 0.0645, 0.3574, 0.68], ["O", 0.6105, 0.782, 0.3304], ["O", 0.1848, 0.5604, 0.2484], ["Ga", 0.8177, 0.3886, 0.8821], ["Ga", 0.7805, 0.0403, 0.0748], ["O", 0.3964, 0.4602, 0.5715], ["O", 0.2258, 0.8813, 0.0247], ["O", 0.1422, 0.6549, 0.8849], ["O", 0.9078, 0.1991, 0.3547], ["O", 0.5015, 0.1627, 0.5605], ["O", 0.1697, 0.0592, 0.1684], ["O", 0.5895, 0.3658, 0.6308], ["O", 0.904, 0.3777, 0.5053], ["O", 0.9694, 0.4647, 0.8763], ["Ga", 0.4204, 0.3295, 0.2112], ["Ga", 0.9004, 0.533, 0.5341], ["O", 0.4563, 0.1807, 0.2618], ["O", 0.1977, 0.5518, 0.5392], ["Ga", 0.2587, 0.5341, 0.9048], ["O", 0.2799, 0.2644, 0.5954], ["Ga", 0.5123, 0.0281, 0.6844], ["O", 0.8391, 0.8958, 0.5488], ["Ga", 0.1605, 0.9097, 0.4484], ["Ga", 0.9452, 0.9349, 0.2721], ["Ga", 0.1312, 0.6747, 0.6178], ["Ga", 0.6659, 0.6769, 0.435], ["O", 0.9588, 0.5769, 0.1205], ["O", 0.8035, 0.9952, 0.3397], ["O", 0.1452, 0.359, 0.4352], ["O", 0.0036, 0.5707, 0.3998], ["O", 0.5094, 0.5952, 0.7388], ["Ga", 0.5229, 0.1441, 0.3984], ["O", 0.7865, 0.4087, 0.2714], ["Ga", 0.4502, 0.5132, 0.4225], ["O", 0.7413, 0.5428, 0.8636], ["Ga", 0.1869, 0.8026, 0.8961], ["Ga", 0.0188, 0.5865, 0.971], ["In", 0.0343, 0.677, 0.2459]]}, "run_times": ["r²SCAN and HSE06 on the channel's crystal in our DFT code (8 atoms): 8 s on 16 vCPUs (Intel Xeon).", "melt, quench and vibrations of the glass with PET-MAD, 6 runs (125 atoms): 2,489 to 2,679 s each on 4 vCPUs (AMD EPYC).", "r²SCAN relaxation of the glass in our DFT code, 6 runs (125 atoms): 216 to 1,384 s each on 16 vCPUs (AMD EPYC, Intel Xeon).", "levels of the glass in our DFT code, once with HSE06 and twice with dielectric-dependent PBE0, 6 runs (125 atoms): 397 to 1,315 s each on 16 vCPUs (AMD EPYC, Intel Xeon).", "melt and quench of the insulator on the channel with PET-MAD, 10 runs (295 atoms): 1,410 to 2,205 s each on 16 vCPUs (AMD EPYC).", "r²SCAN relaxation of the stack in our DFT code, 10 runs (391 atoms): 212 to 518 s each on 16 vCPUs (Intel Xeon)."]}